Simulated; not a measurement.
{"formula": "AsPO4", "space_group": "Pnma", "property": "band gap", "method": {"name": "HSE06, without phonons or spin–orbit coupling, but for the values that name the coupling", "program": "our DFT code"}, "notes": ["HSE06's band edges were sought on its k-mesh, at points where the ground state's bands lie at or near their edges, and where its own levels pointed to a narrower gap. So a place that symmetry doesn't fix is usually taken from those bands, and is only rough.", "Coordinates of k are in the reciprocal axes of the conventional cell."], "structure": {"cell": {"a": 8.301, "b": 5.04, "c": 7.107}, "sites": [["As", "4c", 0.2495, 0.25, 0.1998], ["P", "4c", 0.0781, 0.25, 0.819], ["O", "4c", 0.2333, 0.25, 0.9457], ["O", "4c", 0.4208, 0.25, 0.5826], ["O", "8d", 0.0971, 0.0043, 0.6863]], "relaxed_in": "r²SCAN+rVV10", "starting_structure": "a measured one from the Crystallography Open Database"}, "values": {"band_gap_eV": 6.5, "gap_type": "direct", "valence_top_at": "near k = (0, 0.36, 0.19)", "conduction_bottom_at": "near k = (0, 0.36, 0.19)", "least_direct_gap_eV": 6.5, "band_gap_with_spin_orbit_eV": 6.49}, "ground_state": {"method": "r²SCAN+rVV10", "program": "our DFT code", "energy_above_hull_meV_per_atom": 0, "band_gap_eV": 5.43, "magnetic_order": "none"}, "notes_on_the_results": {"notes": ["The conduction bands are as low at a point near k = (0, 0.4, 0.29), to within 0.01 eV.", "The gap with spin–orbit coupling is HSE06's, less the 0.01 eV that the coupling takes from the gap in r²SCAN on this structure.", "The remaining notes are on the crystal's structure and ground state.", "An estimate puts this formula's other structure higher. It rests on a stored DFT result in VASP's r²SCAN+D4, shifted by a fit to the scale of our DFT code's r²SCAN+rVV10. Only the shift depends on a structure that a learned potential relaxed."], "on_the_method": {"known_error": "In our tests on 19 crystals other than halides to which it gave over 6 eV, HSE06 missed the measured gap, mostly an edge of absorption, by 0.65 eV on average, and was usually too narrow."}}, "run_times": {"this_property": ["Our DFT code, HSE06 single point with band energies (24 atoms, 24 k-points, bands at 5 k-points): 56 s on 16 vCPUs (AMD EPYC).", "Our DFT code, r²SCAN single point (24 atoms, 36 k-points): 7 s on 4 vCPUs (AMD EPYC).", "Our DFT code, r²SCAN single point (24 atoms, 144 k-points): 7 s on 16 vCPUs (AMD EPYC).", "Our DFT code, r²SCAN single point with band energies, 2 runs (24 atoms, 36 k-points): 6 s (bands at 47 k-points) and 10 s (bands at 81 k-points) on 16 vCPUs (AMD EPYC).", "Our DFT code, r²SCAN single point with band energies (24 atoms, 36 k-points, bands at 14 k-points): 10 s on 4 vCPUs (AMD EPYC).", "Our DFT code, r²SCAN+SOC single point with band energies (24 atoms, 36 k-points, with a search for the band edges): 7.8 min on 16 vCPUs (AMD EPYC).", "Together these used 2.5 vCPU-hours.", "Of these, the runs added for a study of the band edges with spin–orbit coupling used 2.2 vCPU-hours."]}}